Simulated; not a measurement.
{"formula": "Ba2YSnO6", "space_group": "Fm-3m", "property": "optical response and colour of a metal", "method": {"name": "r²SCAN", "program": "dft", "known_error": "In our tests on 21 metals, its reflectance near 633 nm missed the measured one by 4 percentage points in the median, but by 19 to 28 in copper, TiN and AuAl₂, and in an earlier test by 38 in VN."}, "notes": ["The spectrum is that of independent particles, without local fields or spin–orbit coupling. The free electrons' damping isn't calculated, but taken as 0.1 eV. The transitions between bands are smeared by 0.1 eV, and their lifetimes, which would smooth peaks and dips, are left out.", "A reflectance is a flat surface's at normal incidence, and the colour is that of its mirror reflection in daylight. They and ε are means over polarisations. The film is free-standing and has that mean ε, and the sunlight is AM1.5G. The sphere is far smaller than the wavelength, and a value for a range is a mean over photon energy.", "These are the figures of the magnetic order that is given, and can change much with that order. The plasma energy and colour can be far off if the moments are false.", "The lowest plasmon is taken as the first energy at which ε₁ rises through zero with an ε₂ under 2, or under 5 if that zero is sharp. The strongest peak of energy loss can lie far higher.", "The remaining notes are on the crystal's structure and ground state.", "r²SCAN can give a metal moments that are too large, or that the real one lacks, and can choose the wrong order."], "caution": "The crystal's structure or ground state is in some doubt; see the notes after the results.", "structure": {"cell": {"a": 8.544}, "sites": [["Ba", "8c", 0.25, 0.25, 0.25], ["Y", "4a", 0, 0, 0], ["Sn", "4b", 0.5, 0.5, 0.5], ["O", "24e", 0.2596, 0, 0]], "relaxed_in": "r²SCAN", "starting_structure": "a calculated one from the Open Quantum Materials Database"}, "values": {"unscreened_plasma_energy_of_free_electrons_eV": 1.66, "lowest_plasmon_eV": 1.09, "interband_onset_eV": null, "width_of_clear_window_above_plasmon_eV": 5.11, "reflectance_percent": {"450 nm": 9, "550 nm": 7, "633 nm": 5, "650 nm": 4}, "permittivity_at_633_nm": {"ε1": 2.4, "ε2": 0.18}, "interband_ε2": {"0.5 eV": 2.3, "0.75 eV": 0.86, "1 eV": 0.29, "1.25 eV": 0.2, "1.5 eV": 0.45, "2 eV": 0.12, "3 eV": 0.35, "5 eV": 0.0}, "colour_CIELAB": {"L*": 31, "a*": -2, "b*": -9, "C*": 9}, "sunlight_absorbed_by_an_opaque_piece_percent": 83, "daylight_through_a_10_nm_film_percent": 98, "absorption_of_a_small_sphere_in_water_um2_per_um3": {"400 to 700 nm": 0.94, "700 to 1350 nm": 4.1}, "mean_interband_ε2_from_800_to_2500_nm": 0.58}, "ground_state": {"method": "r²SCAN", "program": "dft", "energy_above_hull_meV_per_atom": 59, "magnetic_order": "ferromagnetic"}, "notes_on_the_results": {"notes": ["With the transitions between bands, the lowest plasmon lies at 1.09 eV, where the mean ε₁ rises through zero and ε₂, with the free electrons' part, is 0.41.", "Up to 8 eV, the mean ε₂ of the transitions between bands has local peaks of 0.61 at 1.6 eV, 0.33 at 3.1 eV and 7.2 at 7.0 eV. It is already over 1 at 0.3 eV, the lowest energy that is looked at, so no onset is given. But it falls under 1 higher up. Counting only energies below 5 eV, it stays there longest from 0.70 eV, and that stretch ends at 6.20 eV. It stays under 1 from the plasmon up to 6.20 eV, which is a clear window of 5.11 eV.", "Between 0.5 and 5 eV, a small sphere of it in water absorbs with its most prominent peak at 0.81 eV, where its cross-section for each volume is 69 μm² per μm³ and ε is −3.3 + 1.2i. The sphere's plasmon needs ε₁ near −3.5 and a small ε₂.", "The remaining notes are on the crystal's structure and ground state.", "The crystal's carriers and moments are those of holes in its anions' p bands. A functional without exact exchange spreads such holes too far, and so can a hybrid on the same symmetric structure. A real crystal would probably trap them, on single anions or in bonds between two, and not be a magnetic metal."]}, "run_times": {"this_property": ["r²SCAN single point with independent-particle optics (10 atoms, 8×8×8 k-mesh, 104 bands, k·p interpolation between the k-points, spin-polarised): 55 s on 4 vCPUs (AMD EPYC)."]}}